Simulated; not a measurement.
{"material": "amorphous SiO₂/largely crystalline HfO₂ with an oxide layer of 75% Ba and 25% Ag", "family": "dipole layers between amorphous silica and largely crystalline hafnia", "design": {"dopant": "Ba", "codopant": "Ag", "share": 25}, "added_cations_1e14_per_cm2": {"Ag": 1.81, "Ba": 5.44}, "method": "Learned potentials made this structure. NEP89 quenched the two films, and PET-MAD relaxed them, and then, with every mass set to 25 u, melted the middle of the stack at 5000 K, held it at 3200 K for 4.5 ps, cooled it to 1400 K in 9 ps and then to 100 K, and relaxed it. r²SCAN at 500 eV (PAW, Γ point, dipole correction) then relaxed it for up to 12 steps, towards 0.12 eV/Å. Atoms tagged 0 stayed where the potentials put them, and those tagged 2 moved as one body. The undoped stacks' and crystalline oxides' values were calculated beforehand in the DFT code, with the same PAW files. A threshold shift is the vacuum step of a blank, which is the same stack with a layer of HfO₂, less this stack's.", "check_against_measurements": "This method missed its check: for six elements, differences between mean shifts were 0.32 V off, where 0.25 was allowed and predicting no change gives 0.44. That supports a large change's direction, and not its size. The other quantities are unchecked. No measured shift was compared for Ag. No measured shift was compared for Ba.", "limits": "There is no silicon channel, gate metal or fixed charge, and the layer was put at the interface by hand. The potentials have no explicit long-range electrostatics. PET-MAD's energies favour large dipoles more than r²SCAN's do, so it probably exaggerates differences between layers. The slab's free faces can set its gap. The melt's height is fixed by an assumed volume for each oxide, which the added thickness mostly repeats.", "note": "This is one small glass. Its step scatters from glass to glass by 0.6 to 1.2 V, depending on the layer, so only the mean of many is a prediction. A state's shares are as the DFT code divides it among the atoms, and another division would give other shares.", "zero_of_the_shifts": "The blank only adds HfO₂ to HfO₂, which should shift nothing, yet its vacuum step lies 0.26 ± 0.05 V from that of the stack with no layer, for an unknown cause. So the zero of these shifts is unsure by about that much, and those from the blank were mostly more negative than the measured ones.", "threshold_shift_of_all_cells_V": {"mean": -1.365, "standard_error": 0.095, "cells": 126, "mean_from_the_stack_with_no_layer": -1.102}, "r2SCAN": {"vacuum_step_hafnia_less_silica_eV": 0.68, "slab_gap_eV": 2.605, "highest_filled_state_shares": {"O": 0.77, "Si": 0.0, "Hf": 0.01, "Ba": 0.08, "Ag": 0.14}, "lowest_empty_state_shares": {"O": 0.47, "Si": 0.05, "Hf": 0.07, "Ba": 0.04, "Ag": 0.37}, "threshold_shift_V": -2.502, "largest_force_left_eV_per_angstrom": 0.083, "dopants": {"Ag": {"effective_coordination_number": 3.19, "oxygen_bond_angstrom": 2.287, "share_of_its_oxygens_on_Si": 0.57, "share_of_its_oxygens_on_Hf": 0.43}, "Ba": {"effective_coordination_number": 4.81, "oxygen_bond_angstrom": 2.649, "share_of_its_oxygens_on_Si": 0.41, "share_of_its_oxygens_on_Hf": 0.59}}, "Si_O_Si_bridges": 43, "oxygens_on_one_Si": 10, "O_O_bonds": 0}, "structure_from_the_learned_potentials": {"cell_angstrom": [10.5, 10.5, 29.0], "elements": "O O Si O O O O O O Si Si Si Si O O Si O Si O O O Si Si O O Si O O Si O O O O Si O Si Si O O Si O O O O O O O O Si O O O Si O O O O Si Si Si Si O Si Si O O O O O Si O O Hf O O Hf O Hf Hf O O O Hf Hf O O Hf O Hf O Hf O O O Hf O Hf O O O O O Hf O O O O O O O O O O O O O O O O Hf O O Hf Hf O O O Hf O O Hf Hf O O O Hf O O Hf Hf O Hf Hf Hf Ba O Ba Ba O O Ba O O Ag Ag Ba O O Ba", "tags": "110010010100100011101110111010101001111001101001011001010110000100111010212121212121211122222212111112212222111211112111111211222211222212212122111111111111111", "positions_angstrom": [[2.846, 2.323, 12.564], [4.217, 8.538, 9.76], [0.344, 5.976, 6.072], [9.718, 9.804, 5.261], [4.032, 3.129, 10.351], [4.152, 6.838, 7.759], [7.251, 0.693, 5.145], [8.877, 4.634, 11.31], [0.529, 8.757, 7.38], [6.712, 9.879, 11.266], [0.458, 9.596, 8.752], [3.5, 6.407, 6.332], [5.707, 3.579, 14.423], [6.832, 5.11, 6.622], [0.654, 3.058, 7.804], [5.507, 4.121, 6.491], [6.87, 10.184, 9.655], [9.36, 8.633, 11.194], [8.027, 5.595, 9.032], [6.113, 8.684, 7.765], [1.71, 2.437, 10.087], [5.338, 3.838, 9.626], [9.184, 5.806, 10.179], [4.323, 5.068, 5.876], [3.509, 0.542, 10.587], [1.268, 9.601, 12.585], [5.252, 5.333, 10.122], [5.189, 3.599, 7.999], [0.495, 2.107, 9.096], [5.562, 2.706, 5.619], [8.689, 7.168, 10.983], [8.28, 10.356, 7.349], [8.217, 2.206, 12.122], [6.818, 10.139, 8.032], [4.544, 0.043, 5.229], [3.014, 2.046, 10.924], [6.661, 2.282, 11.745], [5.808, 8.758, 11.913], [9.749, 9.194, 9.727], [5.759, 1.071, 5.782], [3.595, 9.379, 7.379], [6.677, 4.825, 14.572], [6.552, 2.934, 10.259], [9.48, 6.137, 7.002], [6.112, 0.774, 11.88], [8.721, 3.647, 7.353], [3.735, 7.748, 5.37], [1.782, 9.182, 9.59], [0.486, 8.895, 5.745], [9.692, 2.446, 9.981], [0.186, 5.848, 9.753], [1.92, 6.02, 6.55], [4.563, 8.34, 8.183], [0.048, 3.03, 12.554], [1.916, 9.595, 5.301], [4.132, 4.046, 14.353], [0.292, 7.362, 5.176], [3.094, 9.486, 10.459], [2.781, 3.721, 13.544], [8.717, 0.44, 5.877], [3.476, 9.358, 5.751], [0.119, 4.393, 5.594], [10.071, 3.192, 6.588], [9.395, 3.081, 11.455], [9.642, 1.796, 5.876], [0.574, 0.648, 8.376], [2.688, 8.994, 11.965], [0.767, 0.496, 11.942], [5.858, 3.142, 12.832], [8.234, 5.179, 7.49], [8.258, 9.631, 11.828], [5.866, 0.78, 7.378], [6.658, 5.857, 22.328], [0.981, 5.885, 17.496], [4.909, 6.971, 22.037], [6.354, 1.265, 17.088], [6.656, 4.484, 23.8], [3.348, 1.869, 18.458], [1.41, 3.194, 23.428], [9.135, 7.33, 16.62], [3.159, 4.484, 23.799], [8.276, 6.966, 14.036], [8.409, 8.444, 23.424], [0.752, 1.592, 13.763], [1.411, 9.699, 21.841], [4.772, 0.31, 17.959], [4.61, 4.26, 19.874], [9.796, 4.639, 15.45], [3.157, 5.857, 22.326], [3.158, 9.734, 23.8], [10.159, 0.611, 22.324], [10.158, 4.487, 23.801], [3.159, 2.043, 23.855], [6.659, 7.293, 23.853], [1.259, 9.822, 19.635], [1.41, 4.448, 21.844], [10.296, 7.421, 18.239], [8.957, 6.176, 19.136], [2.641, 3.335, 17.3], [10.173, 0.709, 20.134], [7.372, 8.776, 18.679], [8.407, 4.449, 21.845], [8.409, 3.193, 23.428], [6.605, 10.351, 15.809], [10.159, 2.045, 23.852], [3.158, 7.293, 23.85], [4.909, 1.722, 22.038], [10.159, 7.296, 23.852], [10.159, 1.233, 15.381], [6.693, 0.33, 20.231], [0.099, 8.482, 12.272], [8.407, 9.698, 21.84], [8.188, 1.198, 18.014], [10.052, 8.546, 20.028], [5.113, 7.812, 19.151], [3.22, 0.016, 20.087], [8.408, 6.973, 22.036], [10.288, 3.066, 17.822], [6.444, 5.4, 20.126], [8.198, 5.828, 15.61], [3.368, 5.673, 20.108], [1.516, 10.106, 14.097], [10.202, 1.1, 17.383], [6.658, 0.608, 22.327], [3.276, 2.796, 20.122], [1.575, 0.787, 18.113], [10.158, 9.737, 23.794], [1.41, 8.444, 23.424], [4.908, 9.695, 21.843], [1.41, 1.725, 22.037], [8.581, 9.963, 19.639], [0.901, 4.148, 16.66], [4.91, 4.446, 21.842], [6.659, 2.043, 23.854], [6.659, 9.734, 23.799], [4.909, 8.441, 23.426], [1.698, 8.291, 18.523], [8.408, 1.724, 22.036], [3.158, 0.608, 22.328], [7.032, 6.811, 18.784], [1.408, 6.973, 22.035], [5.095, 9.672, 19.667], [10.158, 5.859, 22.328], [4.91, 3.192, 23.426], [4.579, 9.886, 14.216], [2.285, 4.986, 12.678], [3.487, 6.801, 17.424], [6.403, 6.294, 12.328], [3.826, 7.843, 15.132], [9.905, 9.666, 17.823], [8.389, 3.521, 19.498], [6.729, 5.94, 17.1], [1.728, 3.162, 14.667], [2.917, 6.592, 13.915], [10.4, 5.659, 13.427], [8.735, 9.274, 15.059], [5.903, 2.429, 15.502], [5.313, 2.879, 18.37], [2.585, 5.716, 10.127]]}, "structure_after_r2SCAN": {"cell_angstrom": [10.5, 10.5, 29.0], "elements": "O O Si O O O O O O Si Si Si Si O O Si O Si O O O Si Si O O Si O O Si O O O O Si O Si Si O O Si O O O O O O O O Si O O O Si O O O O Si Si Si Si O Si Si O O O O O Si O O Hf O O Hf O Hf Hf O O O Hf Hf O O Hf O Hf O Hf O O O Hf O Hf O O O O O Hf O O O O O O O O O O O O O O O O Hf O O Hf Hf O O O Hf O O Hf Hf O O O Hf O O Hf Hf O Hf Hf Hf Ba O Ba Ba O O Ba O O Ag Ag Ba O O Ba", "tags": "110010010100100011101110111010101001111001101001011001010110000100111010212121212121211122222212111112212222111211112111111211222211222212212122111111111111111", "positions_angstrom": [[2.932, 2.269, 12.499], [4.222, 8.516, 9.751], [0.344, 5.976, 6.072], [9.718, 9.804, 5.261], [4.048, 3.129, 10.291], [4.152, 6.838, 7.759], [7.251, 0.693, 5.145], [8.849, 4.621, 11.279], [0.529, 8.757, 7.38], [6.727, 9.864, 11.253], [0.458, 9.596, 8.752], [3.5, 6.407, 6.332], [5.773, 3.496, 14.302], [6.832, 5.11, 6.622], [0.654, 3.058, 7.804], [5.507, 4.121, 6.491], [6.888, 10.183, 9.643], [9.358, 8.616, 11.169], [8.016, 5.598, 9.017], [6.113, 8.684, 7.765], [1.732, 2.423, 10.064], [5.37, 3.832, 9.616], [9.171, 5.798, 10.173], [4.323, 5.068, 5.876], [3.538, 0.527, 10.492], [1.287, 9.59, 12.534], [5.287, 5.324, 10.12], [5.189, 3.599, 7.999], [0.504, 2.104, 9.096], [5.562, 2.706, 5.619], [8.672, 7.169, 10.941], [8.28, 10.356, 7.349], [8.232, 2.195, 12.09], [6.818, 10.139, 8.032], [4.544, 0.043, 5.229], [3.058, 2.028, 10.86], [6.688, 2.262, 11.666], [5.814, 8.746, 11.877], [9.74, 9.184, 9.7], [5.759, 1.071, 5.782], [3.595, 9.379, 7.379], [6.836, 4.65, 14.498], [6.584, 2.885, 10.168], [9.48, 6.137, 7.002], [6.129, 0.764, 11.845], [8.721, 3.647, 7.353], [3.735, 7.748, 5.37], [1.789, 9.162, 9.564], [0.486, 8.895, 5.745], [9.694, 2.451, 9.954], [0.175, 5.827, 9.742], [1.92, 6.02, 6.55], [4.563, 8.34, 8.183], [0.087, 3.038, 12.486], [1.916, 9.595, 5.301], [4.223, 4.062, 14.267], [0.292, 7.362, 5.176], [3.101, 9.478, 10.429], [2.889, 3.682, 13.452], [8.717, 0.44, 5.877], [3.476, 9.358, 5.751], [0.119, 4.393, 5.594], [10.071, 3.192, 6.588], [9.4, 3.088, 11.431], [9.642, 1.796, 5.876], [0.574, 0.648, 8.376], [2.713, 8.997, 11.931], [0.792, 0.474, 11.866], [5.848, 3.165, 12.679], [8.234, 5.179, 7.49], [8.273, 9.626, 11.81], [5.866, 0.78, 7.378], [6.864, 5.777, 22.068], [1.202, 5.834, 17.272], [5.115, 6.89, 21.777], [6.532, 1.168, 16.885], [6.863, 4.404, 23.54], [3.548, 1.778, 18.229], [1.617, 3.113, 23.168], [9.337, 7.228, 16.399], [3.366, 4.404, 23.539], [8.416, 6.847, 13.853], [8.616, 8.364, 23.164], [0.805, 1.594, 13.687], [1.618, 9.619, 21.582], [4.949, 0.2, 17.694], [4.819, 4.177, 19.619], [9.951, 4.527, 15.322], [3.364, 5.777, 22.066], [3.365, 9.654, 23.54], [10.365, 0.53, 22.064], [10.365, 4.407, 23.541], [3.365, 1.963, 23.595], [6.865, 7.213, 23.593], [1.479, 9.734, 19.394], [1.617, 4.368, 21.585], [10.508, 7.356, 18.014], [9.164, 6.102, 18.897], [2.853, 3.271, 17.102], [10.371, 0.642, 19.818], [7.588, 8.709, 18.411], [8.613, 4.368, 21.586], [8.616, 3.113, 23.168], [6.794, 10.243, 15.616], [10.365, 1.965, 23.592], [3.364, 7.213, 23.591], [5.115, 1.642, 21.778], [10.365, 7.216, 23.592], [10.229, 1.25, 15.274], [6.887, 0.26, 19.969], [0.123, 8.468, 12.209], [8.614, 9.618, 21.58], [8.365, 1.108, 17.795], [10.272, 8.472, 19.791], [5.333, 7.742, 18.932], [3.43, -0.045, 19.838], [8.615, 6.893, 21.777], [10.505, 3.002, 17.726], [6.646, 5.321, 19.871], [8.368, 5.732, 15.445], [3.576, 5.584, 19.816], [1.528, 10.088, 14.043], [10.388, 1.04, 17.276], [6.865, 0.528, 22.068], [3.511, 2.704, 19.884], [1.802, 0.693, 17.865], [10.364, 9.656, 23.534], [1.616, 8.364, 23.164], [5.115, 9.615, 21.583], [1.617, 1.645, 21.778], [8.771, 9.872, 19.41], [1.082, 4.073, 16.529], [5.116, 4.366, 21.583], [6.866, 1.963, 23.594], [6.866, 9.654, 23.539], [5.116, 8.361, 23.167], [1.926, 8.217, 18.283], [8.615, 1.644, 21.777], [3.365, 0.528, 22.069], [7.238, 6.746, 18.562], [1.615, 6.893, 21.776], [5.292, 9.596, 19.436], [10.364, 5.779, 22.069], [5.116, 3.112, 23.166], [4.654, 9.932, 14.196], [2.372, 4.91, 12.545], [3.702, 6.71, 17.228], [6.378, 6.284, 12.371], [4.001, 7.776, 14.892], [10.123, 9.568, 17.574], [8.514, 3.426, 19.282], [6.882, 5.896, 16.888], [1.833, 3.127, 14.565], [2.948, 6.576, 13.735], [10.588, 5.674, 13.379], [8.939, 9.2, 14.929], [5.884, 2.231, 15.254], [5.555, 2.774, 18.125], [2.61, 5.723, 10.07]]}, "run_times": ["melt and quench of 2 cells with the learned potential PET-MAD, 64 runs (159 atoms): 2,078 to 5,082 s each on 4 vCPUs (AMD EPYC, Intel Xeon).", "r²SCAN relaxation, 126 runs (159 atoms): 127 to 819 s each on 16 vCPUs (AMD EPYC, Intel Xeon).", "HSE06 single point, 4 runs (159 atoms): 568 to 1,014 s each on 16 vCPUs (AMD EPYC, Intel Xeon)."]}